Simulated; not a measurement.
{"formula": "AgCu2AlSe4", "space_group": "I-42m", "property": "Bader charges", "method": {"name": "r²SCAN, with Bader's analysis of the density", "program": "our DFT code", "known_error": "In our tests on over 100 crystals, our DFT code's and VASP's mean charges of an element differed by 0.01 e in the median, and by about 0.3 e at most, in perchlorates, where our DFT code's match a calculation with all the electrons."}, "notes": ["A Bader charge is not an oxidation state: in a salt it's usually smaller, and in an alloy it also counts how the atoms share the space.", "Our own script averages the atoms' charges, and gives any maximum of the density on a bond between two like atoms of a non-metal or metalloid to those atoms.", "Electrons between the atoms, as in an electride, count as an atom's unless the density has a maximum there."], "structure": {"cell": {"a": 5.727, "c": 10.889}, "sites": [["Ag", "2a", 0, 0, 0], ["Cu", "4d", 0, 0.5, 0.25], ["Al", "2b", 0, 0, 0.5], ["Se", "8i", 0.2354, 0.2354, 0.3664]], "relaxed_in": "r²SCAN", "starting_structure": "a calculated one from the Alexandria database"}, "values": {"mean_charges_e": {"Ag": 0.36, "Cu": 0.51, "Al": 2.19, "Se": -0.89}, "mean_basin_volumes_Å3": {"Ag": 21.9, "Cu": 14.7, "Al": 6.5, "Se": 30.2}}, "ground_state": {"method": "r²SCAN", "program": "our DFT code", "energy_above_hull_meV_per_atom": 47, "magnetic_order": "none"}, "run_times": {"this_property": ["Our DFT code, r²SCAN single point with Bader charges (8 atoms, 600 k-points): 42 s on 4 vCPUs (AMD EPYC)."]}}